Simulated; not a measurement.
{"subject": "InAlP₂ with Mg on 12.5% of the Al sites (1.4×10²¹ cm⁻³)", "series": ["Dopants on 12.5% of the Al sites of InAlP₂ (1.4×10²¹ cm⁻³)", "Mg on Al in InAlP₂"], "host": {"name": "InAlP₂", "space_group": "P-4m2", "conventional_vectors_ang": {"a": [0.0, -4.016, 0.0], "b": [4.016, 0.0, 0.0], "c": [0.0, 0.0, 5.694]}, "about": "Its lattice was relaxed beforehand in our DFT code, with r²SCAN. It's an ordered model of an alloy whose real crystals are usually disordered.", "conduction_edge_at": "M", "valence_edge_at": "Γ"}, "cell": {"about": "One neutral dopant in a periodic cell with the undoped lattice, so the dopants form an ordered array, all of them substitutional, with no pairs, clusters or compensating defects. It doesn't show whether so much can be dissolved, or how much of it would be active in a real sample. In particular, one neutral dopant can't form a negative DX centre by taking another's electron.", "formula": "In8Al7P16Mg", "nearest_dopants_apart_ang": 9.8, "vectors_ang": [[0.0, 8.033, 5.694], [8.033, 0.0, -5.694], [0.0, 8.033, -5.694]]}, "structure": {"method": "r²SCAN in VASP 6.6.1 (our patched build), on a k-mesh of 3×3×3, through Γ, with our own optimiser. PBEsol first relaxed 6 starts with no symmetry in a cell of 64 atoms: the dopant on its site, with its neighbours moved out or in, with a bond broken in either of two ways, and shaken. r²SCAN then relaxed the lowest few there, each with the symmetry that it nearly had, and the best once more with no symmetry and a bond stretched. The lowest, and up to three others that might be lower at this concentration, were then relaxed in this cell. A form with less symmetry is taken only if it's lower by about 0.03 eV. In r²SCAN, a dopant whose valence differs from the replaced atom's began with a moment, and unless one is given lost it, or was lower without it. A hybrid's own relaxation, which wasn't run, might trap a carrier that this leaves free.", "site": "Al site, beside 4 P", "point_group": "-42m", "keeps_the_site's_symmetry": true, "dopant's_move_ang": 0.0, "bonds_ang": ["P 2.507", "P 2.507", "P 2.507", "P 2.507"], "the_replaced_atom's_bonds_ang": ["P 2.389", "P 2.389", "P 2.389", "P 2.389"], "atoms_near_the_dopant_ang": ["Mg 0.000 0.000 0.000", "P -2.117 0.000 -1.344", "P 0.000 -2.117 1.344", "P 0.000 2.117 1.344", "P 2.117 0.000 -1.344", "In -2.029 -2.005 -2.845", "In 2.006 2.029 2.845", "In -2.029 2.005 -2.845", "In 2.029 -2.005 -2.845", "In -2.006 -2.029 2.845", "In 2.029 2.006 -2.845", "In -2.006 2.029 2.845", "In 2.006 -2.029 2.845", "Al 0.000 4.055 0.027", "Al 4.055 0.000 -0.027", "Al 0.000 -4.055 0.027", "Al -4.055 0.000 -0.027"]}, "lattice_strain": {"method": "r²SCAN in VASP 6.6.1 (our patched build): the doped cell's stress, less the undoped cell's and corrected for the plane waves' cutoff and the forces left on its atoms, over the host's stiffness. This is the strain that would free the cell, to first order, averaged over the dopant's orientations. It includes the free carriers' own effect. The bands below are at the undoped lattice, and the gap's further change is the undoped host's under this strain, in r²SCAN.", "known_error": "Against measured lattices, for 17 dopants in Si, Ge, diamond, GaAs, GaSb and two oxides, the median error in the strain over the dopants' density was 0.25 Å³, or 9%, with every sign right, which passed our check. In those oxides, Nb's in SrTiO₃ was 1% too large, and Sn's in In₂O₃ 37% too small. It has no layered host.", "mean_linear_strain_percent": 0.366, "by_axis_percent": {"across c": 0.422, "along c": 0.254}, "linear_strain_over_the_dopants'_density_ang3": 2.69, "gap's_further_change_eV": 0.025}, "bands": {"method": "Each method is a self-consistent run in VASP 6.6.1 (our patched build) on the structure above, with a Gaussian smearing of 0.08 eV and no spin–orbit coupling. Our own script unfolds its orbitals by projecting them on the host's Bloch states. A doped cell's band edge is where most of the weight of the host's edge state has gone, so the dopant's own states may lie in the gap beyond it. Where the dopant splits degenerate states, an edge or valley is the mean of those that fold onto one k-point of the cell. Changes are from the same cell with no dopant, and an edge's own shift is against the mean potential at the cores of the host's atoms beyond the dopant's neighbours. A share on an atom is that of the weight within all the atoms' spheres. Carriers count as free where over half of their orbital (or 35%, if that gives a whole number of them) lies on the host's few states nearest the edge, or nearly all on its nearest dozen, and the edge itself holds some. Two filled orbitals that share one such state evenly count as one. The plane waves reach 330 eV, with the PAW files Al_GW, In_d_GW, Mg_GW and P_GW. The undoped host's Fermi surface for that many carriers comes from fine k-meshes of its primitive cell, in the same method, at 0 K, and gives the rigid bands' values. The unfolded band's shift and slope at 4 pairs of k-points then give the values with the dopant, and those with the same carriers in a uniform background in its place. Those points lie away from the array's Bragg planes, on HSE06's surface for the nearest of 0.5, 1, 2 or 3 carriers in the cell. An ordered array also slows an orbital just by mixing in the host's states that it folds nearby, as a random alloy wouldn't. So the slope is divided by that which the same mixture of up to 14 of the nearest would have in the rigid bands. The Fermi level and the edges keep the array's repulsion between those states, except among nearly level ones, whose mean is taken. The optical mass is ne²/ε₀ωp², with ωp unscreened, so a measured plasma edge lies lower by about √ε∞. It has no enhancement by phonons. None of these functionals has the carriers' dynamical screening, which narrows a real doped crystal's gap, and only the hybrid has part of their exchange. The array folds host states near the valence edge onto each other, and the dopant's self-consistent potential mixes them. The scattering potential is the root-mean-square matrix element between those that first become nearly level, about 0.21 eV from the edge and 0.78 Å⁻¹ apart, times the cell's volume. Where a second band is nearly level at the same wavevector, the mean includes the element with it too, which may be zero by symmetry. In the Born approximation the rate of scattering between them goes as its square. It isn't a mobility, and says nothing of scattering between other states. It's left out where the dopant mixes them strongly with further levels.", "known_error": "The masses missed our check against measured plasma energies: for 10 pairs of host and dopant, HSE06's median error was 32%, and the meta-GGAs' 19 to 34%. In HSE06, Mo in In₂O₃ got no mass, and counts as a miss. P in Ge was within 1%, Sn in In₂O₃ about 10% too light, C in GaAs 45% too heavy, and Nb in SrTiO₃ 65% too light. Two labs' masses for Al in ZnO themselves differ by a factor of 1.8. The rise of the absorption edge, or of the Fermi level over the valence edge, missed our check: for 10 donors in oxides and GaN, HSE06's was always above the measured one, by a median of 0.24 eV, or 82%, and the meta-GGAs' by 0.23 to 0.29 eV. It had the right order in 39 of the 41 pairs of one lab's samples that differ by over 0.05 eV. The gap's narrowing by carriers missed our check: for Si in β-Ga₂O₃ and Zn in GaAs, HSE06 gave only about 12% of that inferred from measurements, and the meta-GGAs about 5%. In our tests on F in ZnO and Al in Si, a cutoff of 620 eV with finer grids moved the meta-GGAs' change of gap, Fermi level and mass by at most 1%. For Al in 54 atoms of Si, a finer k-mesh moved HSE06's by 3%, 1% and under 1%. The array's shape matters. For 147 dopants in two shapes of cell, scaled to one concentration, r²SCAN's change of gap differed by a median of 0.012 eV (28% of it), and for one in ten by over 0.04 eV, or more than its own size. Between two shapes of cell, for 120 donors and acceptors in r²SCAN, the dopant's effect on the Fermi level differed by a median of 0.006 eV (2% of its depth), and for one in ten by over 0.04 eV (9%). Its effect on the mass differed by under 4% of the mass for nine in ten.", "HSE06, a screened hybrid": {"k_mesh": "2×2×2, shifted off Γ", "spin": "It was run without spin.", "outcome": "Each dopant gives 1 free hole to the host's valence band, or 1.4×10²¹ cm⁻³.", "undoped_gap_eV": 2.266, "gap_change_eV": -0.013, "conduction_edge": {"shift_eV": 0.074, "weight_kept_percent": 98, "on_the_dopant_percent": 0.7}, "valence_edge": {"shift_eV": 0.086, "weight_kept_percent": 97, "on_the_dopant_percent": 0.5}, "next_valleys": [{"band": "conduction", "at": "0.21 of the way from Γ to Z", "from_the_edge_when_undoped_eV": 0.135, "change_eV": 0.014}, {"band": "conduction", "at": "R", "from_the_edge_when_undoped_eV": 0.323, "change_eV": -0.027}], "free_holes": {"with_the_dopant": {"fermi_level_below_the_valence_edge_eV": 0.271, "fermi_level_below_the_conduction_edge_eV": 2.524, "optical_mass_in_electron_masses": 0.681, "unscreened_plasma_energy_eV": 1.66}, "undoped_in_a_uniform_background": {"gap_change_eV": 0.011, "fermi_level_below_the_valence_edge_eV": 0.317, "optical_mass_in_electron_masses": 0.659, "unscreened_plasma_energy_eV": 1.69}, "undoped_with_rigid_bands": {"fermi_level_below_the_valence_edge_eV": 0.306, "optical_mass_in_electron_masses": 0.662, "optical_mass_by_axis": {"across c": 0.651, "along c": 0.685}, "unscreened_plasma_energy_eV": 1.68, "states_at_the_fermi_level_per_eV_cm3": 9e+21}}, "band_at_the_fermi_surface": {"slope_over_the_undoped_band's": 0.97, "at_each_pair_of_k_points": [0.91, 0.99, 0.98, 0.98], "with_only_the_seven_nearest_put_down_to_the_array": 0.96, "with_the_array's_own_slowing": 0.92, "weight_kept_percent": 82, "on_the_dopant_percent": 0.9, "mostly_in_its_shell": "p", "on_the_replaced_atom_when_undoped_percent": 0.7}, "scattering_potential_for_holes_eV_ang3": 42.0}, "r²SCAN, a meta-GGA": {"k_mesh": "6×6×6, shifted off Γ", "spin": "It was run without spin.", "outcome": "Each dopant gives 1 free hole to the host's valence band, or 1.4×10²¹ cm⁻³.", "undoped_gap_eV": 1.919, "gap_change_eV": 0.018, "conduction_edge": {"shift_eV": 0.084, "weight_kept_percent": 98, "on_the_dopant_percent": 0.6}, "valence_edge": {"shift_eV": 0.066, "weight_kept_percent": 97, "on_the_dopant_percent": 0.5}, "next_valleys": [{"band": "conduction", "at": "0.21 of the way from Γ to Z", "from_the_edge_when_undoped_eV": 0.133, "change_eV": 0.013}, {"band": "conduction", "at": "R", "from_the_edge_when_undoped_eV": 0.264, "change_eV": -0.027}], "free_holes": {"with_the_dopant": {"fermi_level_below_the_valence_edge_eV": 0.255, "fermi_level_below_the_conduction_edge_eV": 2.192, "optical_mass_in_electron_masses": 0.721, "unscreened_plasma_energy_eV": 1.61}, "undoped_in_a_uniform_background": {"gap_change_eV": 0.054, "fermi_level_below_the_valence_edge_eV": 0.294, "optical_mass_in_electron_masses": 0.697, "unscreened_plasma_energy_eV": 1.64}, "undoped_with_rigid_bands": {"fermi_level_below_the_valence_edge_eV": 0.297, "optical_mass_in_electron_masses": 0.688, "optical_mass_by_axis": {"across c": 0.674, "along c": 0.718}, "unscreened_plasma_energy_eV": 1.65, "states_at_the_fermi_level_per_eV_cm3": 9.4e+21}, "rigid_bands'_change_with_spin_orbit_coupling": {"fermi_level's_depth_eV": 0.026, "optical_mass_percent": 4}}, "band_at_the_fermi_surface": {"slope_over_the_undoped_band's": 0.95, "at_each_pair_of_k_points": [0.87, 0.98, 0.96, 0.97], "with_only_the_seven_nearest_put_down_to_the_array": 0.95, "with_the_array's_own_slowing": 0.9, "weight_kept_percent": 81, "on_the_dopant_percent": 0.9, "mostly_in_its_shell": "p", "on_the_replaced_atom_when_undoped_percent": 0.7}, "scattering_potential_for_holes_eV_ang3": 38.0}, "TASK, a meta-GGA made for band gaps": {"k_mesh": "6×6×6, shifted off Γ", "spin": "It was run without spin.", "outcome": "Each dopant gives 1 free hole to the host's valence band, or 1.4×10²¹ cm⁻³.", "undoped_gap_eV": 2.309, "gap_change_eV": 0.032, "conduction_edge": {"shift_eV": 0.1, "weight_kept_percent": 99, "on_the_dopant_percent": 0.2}, "valence_edge": {"shift_eV": 0.068, "weight_kept_percent": 97, "on_the_dopant_percent": 0.4}, "next_valleys": [{"band": "conduction", "at": "0.21 of the way from Γ to Z", "from_the_edge_when_undoped_eV": 0.373, "change_eV": 0.0}, {"band": "conduction", "at": "R", "from_the_edge_when_undoped_eV": 0.367, "change_eV": -0.04}], "free_holes": {"with_the_dopant": {"fermi_level_below_the_valence_edge_eV": 0.263, "fermi_level_below_the_conduction_edge_eV": 2.604, "optical_mass_in_electron_masses": 0.707, "unscreened_plasma_energy_eV": 1.63}, "undoped_in_a_uniform_background": {"gap_change_eV": 0.035, "fermi_level_below_the_valence_edge_eV": 0.303, "optical_mass_in_electron_masses": 0.678, "unscreened_plasma_energy_eV": 1.66}, "undoped_with_rigid_bands": {"fermi_level_below_the_valence_edge_eV": 0.307, "optical_mass_in_electron_masses": 0.671, "optical_mass_by_axis": {"across c": 0.656, "along c": 0.701}, "unscreened_plasma_energy_eV": 1.67, "states_at_the_fermi_level_per_eV_cm3": 9e+21}}, "band_at_the_fermi_surface": {"slope_over_the_undoped_band's": 0.95, "at_each_pair_of_k_points": [0.87, 0.97, 0.96, 0.97], "with_only_the_seven_nearest_put_down_to_the_array": 0.94, "with_the_array's_own_slowing": 0.89, "weight_kept_percent": 81, "on_the_dopant_percent": 0.8, "mostly_in_its_shell": "p", "on_the_replaced_atom_when_undoped_percent": 0.7}, "scattering_potential_for_holes_eV_ang3": 40.0, "notes": ["This method puts another state lowest at the conduction edge's k-point than the others do, so its edge and its change of gap are that state's."]}, "LAK, a meta-GGA made for gaps and bonding": {"k_mesh": "6×6×6, shifted off Γ", "spin": "It was run without spin.", "outcome": "Each dopant gives 1 free hole to the host's valence band, or 1.4×10²¹ cm⁻³.", "undoped_gap_eV": 2.322, "gap_change_eV": 0.016, "conduction_edge": {"shift_eV": 0.086, "weight_kept_percent": 98, "on_the_dopant_percent": 0.6}, "valence_edge": {"shift_eV": 0.07, "weight_kept_percent": 97, "on_the_dopant_percent": 0.5}, "next_valleys": [{"band": "conduction", "at": "0.21 of the way from Γ to Z", "from_the_edge_when_undoped_eV": 0.137, "change_eV": 0.018}, {"band": "conduction", "at": "R", "from_the_edge_when_undoped_eV": 0.324, "change_eV": -0.033}], "free_holes": {"with_the_dopant": {"fermi_level_below_the_valence_edge_eV": 0.24, "fermi_level_below_the_conduction_edge_eV": 2.578, "optical_mass_in_electron_masses": 0.763, "unscreened_plasma_energy_eV": 1.57}, "undoped_in_a_uniform_background": {"gap_change_eV": 0.048, "fermi_level_below_the_valence_edge_eV": 0.279, "optical_mass_in_electron_masses": 0.735, "unscreened_plasma_energy_eV": 1.6}, "undoped_with_rigid_bands": {"fermi_level_below_the_valence_edge_eV": 0.282, "optical_mass_in_electron_masses": 0.727, "optical_mass_by_axis": {"across c": 0.715, "along c": 0.752}, "unscreened_plasma_energy_eV": 1.61, "states_at_the_fermi_level_per_eV_cm3": 9.7e+21}}, "band_at_the_fermi_surface": {"slope_over_the_undoped_band's": 0.95, "at_each_pair_of_k_points": [0.87, 0.98, 0.96, 0.97], "with_only_the_seven_nearest_put_down_to_the_array": 0.94, "with_the_array's_own_slowing": 0.89, "weight_kept_percent": 80, "on_the_dopant_percent": 0.9, "mostly_in_its_shell": "p", "on_the_replaced_atom_when_undoped_percent": 0.7}, "scattering_potential_for_holes_eV_ang3": 37.0}, "agreement": "The methods agree on the number of free carriers. At the undoped lattice the gap narrows in HSE06, and widens in r²SCAN, TASK and LAK. Against the rigid bands', the optical mass changes by no more than 8% in HSE06, r²SCAN, TASK and LAK."}, "run_times": ["PBEsol relaxation of a doped cell in VASP, 6 runs (64 atoms): 224 to 540 s each on 8 vCPUs (AMD EPYC, Intel Xeon).", "r²SCAN relaxation of a doped cell in VASP, 2 runs (64 atoms): 710 to 1,611 s each on 32 vCPUs (AMD EPYC, Intel Xeon).", "r²SCAN relaxation of a doped cell in VASP (32 atoms): 633 s on 8 vCPUs (AMD EPYC).", "r²SCAN bands of the doped cell in VASP (32 atoms): 1,095 s on 16 vCPUs (AMD EPYC).", "r²SCAN stress of the doped cell in VASP (32 atoms): 593 s on 16 vCPUs (Intel Xeon).", "r²SCAN stress of the undoped cell in VASP (32 atoms): 727 s on 16 vCPUs (Intel Xeon).", "r²SCAN bands of the undoped cell in VASP (32 atoms): 711 s on 16 vCPUs (Intel Xeon).", "r²SCAN bands of the undoped cell with carriers in a uniform background in VASP (32 atoms): 611 s on 16 vCPUs (Intel Xeon).", "TASK bands of the doped cell in VASP (32 atoms): 574 s on 16 vCPUs (Intel Xeon).", "TASK bands of the undoped cell in VASP (32 atoms): 787 s on 16 vCPUs (AMD EPYC).", "TASK bands of the undoped cell with carriers in a uniform background in VASP (32 atoms): 755 s on 16 vCPUs (AMD EPYC).", "LAK bands of the doped cell in VASP (32 atoms): 619 s on 16 vCPUs (Intel Xeon).", "LAK bands of the undoped cell in VASP (32 atoms): 951 s on 16 vCPUs (Intel Xeon).", "LAK bands of the undoped cell with carriers in a uniform background in VASP (32 atoms): 776 s on 16 vCPUs (AMD EPYC).", "HSE06 bands of the doped cell in VASP (32 atoms): 1,454 s on 32 vCPUs (AMD EPYC).", "HSE06 bands of the undoped cell in VASP (32 atoms): 1,150 s on 32 vCPUs (AMD EPYC).", "HSE06 bands of the undoped cell with carriers in a uniform background in VASP (32 atoms): 1,202 s on 32 vCPUs (AMD EPYC)."]}